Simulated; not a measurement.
{"formula": "C10H22O4", "space_group": "P2_1/c", "property": "orbital make-up of the electronic states", "method": {"name": "r²SCAN+rVV10, with Löwdin's projections of the states", "program": "our DFT code", "known_error": "In our tests on 61 crystals, our DFT code and VASP agreed within 0.05 eV on a centre and 1 point on a share nine times in ten, but another choice of orbitals often changes a share by 10 to 60% of itself, and typically moves a centre by 0.1 eV, or by 0.3 for an early metal's d and 0.7 for a metal's p."}, "notes": ["Our DFT code projects the states on free atoms' orbitals, made orthogonal by Löwdin's method, and our own script averages over energy, so counts and shares are approximate.", "A shell's centre is the mean energy of the middle 80% of its filled states, over all its element's atoms, and its marks are the means around their 10% and 90% points. Its count includes its share of the bonds, so a formally empty shell has one too.", "What a shell has below the lowest energy that is counted, as in the 2s bands of N, O and F, is left out, so its count can be short.", "Energies are from the valence-band top, and states are counted down to −12 eV. A shell may have gaps between its marks, so its centre is a mean and needn't be a level. Weight in a distant band can pull a mark far out, and the centre too.", "The shares of the highest filled and the lowest empty state are means over any states that are degenerate with them. Those within 0.3 eV can differ, since a flatter band nearby can outweigh that state.", "The rest of the states lies in shells that aren't named, such as most elements' outer s, or in no orbital, as between the atoms.", "The remaining notes are on the crystal's structure and ground state.", "In a crystal of molecules, the gap in r²SCAN+rVV10 was typically 35 to 45% narrower than by G₀W₀ in our tests."], "structure": {"cell": {"a": 8.378, "b": 6.804, "c": 9.488, "beta": 101.62}, "sites": [["C", "4e", 0.0171, 0.1059, 0.4815], ["C", "4e", 0.1252, 0.7036, 0.1211], ["C", "4e", 0.2804, 0.721, 0.0632], ["C", "4e", 0.4197, 0.6844, 0.6697], ["C", "4e", 0.4177, 0.2054, 0.8771], ["H", "4e", 0.0188, 0.6261, 0.7379], ["H", "4e", 0.0673, 0.1496, 0.0985], ["H", "4e", 0.1209, 0.1074, 0.4266], ["H", "4e", 0.1512, 0.6157, 0.22], ["H", "4e", 0.2564, 0.6962, 0.462], ["H", "4e", 0.3172, 0.5729, 0.0377], ["H", "4e", 0.3182, 0.1392, 0.7997], ["H", "4e", 0.3916, 0.5296, 0.6834], ["H", "4e", 0.3875, 0.1393, 0.3857], ["H", "4e", 0.4279, 0.7474, 0.2757], ["H", "4e", 0.4208, 0.1382, 0.9823], ["O", "4e", 0.0598, 0.2087, 0.6142], ["O", "4e", 0.0734, 0.6053, 0.6569]], "relaxed_in": "r²SCAN+rVV10", "starting_structure": "a measured one from the Crystallography Open Database"}, "values": {"filled_shells": {"C 2p": {"electrons_per_atom": 2.9, "centre_eV": -4.21, "lower_mark_eV": -8.1, "upper_mark_eV": -1.7}, "H 1s": {"electrons_per_atom": 0.7, "centre_eV": -4.56, "lower_mark_eV": -9.3, "upper_mark_eV": -1.7}, "O 2p": {"electrons_per_atom": 4.7, "centre_eV": -3.59, "lower_mark_eV": -8.1, "upper_mark_eV": -0.6}}, "shares_within_0.3_eV_of_the_valence_band_top_percent": {"O 2p": 61, "C 2p": 29, "H 1s": 7, "the rest": 3}, "shares_within_0.3_eV_of_the_conduction_band_bottom_percent": {"H 1s": 38, "C 2p": 22, "O 2p": 2, "the rest": 37}, "shares_of_the_highest_filled_state_percent": {"O 2p": 62, "C 2p": 28, "H 1s": 8, "the rest": 3}, "shares_of_the_lowest_empty_state_percent": {"H 1s": 40, "C 2p": 22, "the rest": 38}}, "ground_state": {"method": "r²SCAN+rVV10", "program": "our DFT code", "energy_above_hull_meV_per_atom": 103, "magnetic_order": "none"}, "notes_on_the_results": {"notes": ["The remaining notes are on the crystal's structure and ground state.", "Its volume ends 6% smaller than in the measured structure from which it began. The calculation leaves out thermal and zero-point expansion."]}, "run_times": {"this_property": ["Our DFT code, r²SCAN+rVV10 single point with density of states (72 atoms, 36 k-points, 336-point k-mesh for the density of states): 75 s on 16 vCPUs (Intel Xeon)."]}}